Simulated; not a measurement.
{"formula": "MgCdCr4Se8", "space_group": "F-43m", "property": "orbital make-up of the electronic states", "method": {"name": "r²SCAN, with Löwdin's projections of the states", "program": "our DFT code", "known_error": "In our tests on 61 crystals, our DFT code and VASP agreed within 0.05 eV on a centre and 1 point on a share nine times in ten, but another choice of orbitals often changes a share by 10 to 60% of itself, and typically moves a centre by 0.1 eV, or by 0.3 for an early metal's d and 0.7 for a metal's p."}, "notes": ["Our DFT code projects the states on free atoms' orbitals, made orthogonal by Löwdin's method, and our own script averages over energy, so counts and shares are approximate.", "A shell's centre is the mean energy of the middle 80% of its filled states, over all its element's atoms, and its marks are the means around their 10% and 90% points. Its count includes its share of the bonds, so a formally empty shell has one too.", "In our tests against measurement (in arXiv:1505.05245 and arXiv:2007.11150), r²SCAN put the d states of Zn and Cd 1.6 to 3.2 eV too high.", "Energies are from the valence-band top, and states are counted down to −17 eV. A shell may have gaps between its marks, so its centre is a mean and needn't be a level. Weight in a distant band can pull a mark far out, and the centre too.", "The shares of the highest filled and the lowest empty state are means over any states that are degenerate with them. Those within 0.3 eV can differ, since a flatter band nearby can outweigh that state.", "The rest of the states lies in shells that aren't named, such as most elements' outer s, or in no orbital, as between the atoms. Most metals' empty p shells aren't projected on, so their neighbours' counts and shares take in part of that weight.", "These states are calculated without spin–orbit coupling, which would split Se 4p.", "The remaining notes are on the crystal's structure and ground state.", "r²SCAN can choose the wrong magnetic order, or give one to a crystal that really has none."], "caution": "The crystal's structure or ground state is in some doubt; see the notes after the results.", "structure": {"cell": {"a": 10.765}, "sites": [["Mg", "4a", 0, 0, 0], ["Cd", "4c", 0.25, 0.25, 0.25], ["Cr", "16e", 0.6255, 0.6255, 0.6255], ["Se", "16e", 0.3897, 0.3897, 0.3897], ["Se", "16e", 0.8627, 0.8627, 0.8627]], "relaxed_in": "r²SCAN", "starting_structure": "a calculated one, made by putting other elements into a structure from the Materials Project or the Crystallography Open Database and relaxing it with the learned potential PET-OMat"}, "values": {"filled_shells": {"Cd 4d": {"electrons_per_atom": 10.0, "centre_eV": -8.39, "lower_mark_eV": -8.5, "upper_mark_eV": -8.2}, "Cr 3d": {"electrons_per_atom": 4.7, "centre_eV": -2.02, "lower_mark_eV": -4.4, "upper_mark_eV": -1.0}, "Se 4p": {"electrons_per_atom": 4.8, "centre_eV": -2.63, "lower_mark_eV": -4.6, "upper_mark_eV": -0.8}}, "shares_within_0.3_eV_of_the_valence_band_top_percent": {"Se 4p": 81, "Cr 3d": 15, "Cd 4d": 1, "the rest": 3}, "shares_within_0.3_eV_of_the_conduction_band_bottom_percent": {"Cr 3d": 61, "Se 4p": 22, "the rest": 17}, "shares_of_the_highest_filled_state_percent": {"Se 4p": 96, "Cd 4d": 1, "the rest": 3}, "shares_of_the_lowest_empty_state_percent": {"Cr 3d": 65, "Se 4p": 16, "the rest": 19}, "other_spins_edge_below_the_valence_band_top_eV": 0.1, "other_spins_edge_above_the_conduction_band_bottom_eV": 0.34, "top_and_bottom_have_opposite_spins": false}, "ground_state": {"method": "r²SCAN", "program": "our DFT code", "energy_above_hull_meV_per_atom": 0, "magnetic_order": "ferromagnetic"}, "notes_on_the_results": {"notes": ["The remaining notes are on the crystal's structure and ground state.", "Without a U, the gap in r²SCAN of a compound with moments on an open d shell can be several times too narrow."]}, "run_times": {"this_property": ["Our DFT code, r²SCAN single point with density of states (14 atoms, 5×5×5 k-mesh, 9×9×9 k-mesh for the density of states, spin-polarised): 92 s on 16 vCPUs (Intel Xeon)."]}}